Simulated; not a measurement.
{"formula": "CsNaHg2F8", "space_group": "P-1", "property": "relaxed structure and formation energy", "method": {"name": "r²SCAN", "program": "dft", "known_error": "On oxides and halides in our tests, it missed measured formation enthalpies by 0.07 eV per atom and volumes by 1% on average. Its competing phases and elements may have used any of our builds. Put on one zero, their energies agreed within 0.13 meV per atom in nine of ten, but about one magnetic run in fifty ended in another state."}, "notes": ["The values with spin–orbit coupling rest on a further run, with no atom moved and the spins started along c. All the others leave it out.", "The hull is built from a list of measured and predicted phases of these elements, in the same method. Most of those were relaxed by a learned potential and then loosely by DFT, which in a few left the potential's cell as it was.", "A label such as F1 counts that element's sites, in the structure's order.", "The formation energy is relative to bcc Cs, bcc Na, solid Hg and F₂ molecules.", "Our list of phases has no other structure of this formula, so none was compared.", "r²SCAN can choose the wrong magnetic order, or give one to a crystal that really has none."], "values": {"formation_energy_eV_per_atom": -1.881, "energy_above_hull_meV_per_atom": 36, "cohesive_energy_eV_per_atom": 2.69, "band_gap_eV": 0.97, "gap_is_direct": false, "least_direct_gap_eV": 1.07, "density_g_per_cm3": 5.56, "volume_Å3_per_atom": 17.66, "magnetic_order": "antiferromagnetic", "kind_of_order_is_decided_in_this_method": true, "net_moment_μB_per_formula_unit": 0.0, "formation_energy_with_spin_orbit_eV_per_atom": -1.889, "band_gap_with_spin_orbit_eV": 0.93, "dimensions_of_bonding": 3, "is_polar": false, "nearest_neighbours_Å": {"Hg–F": 2.04, "Na–F": 2.39, "Cs–F": 2.9}, "neighbours": {"Cs": "6 F (2 at 2.90, 2 at 2.96 and 2 at 3.07 Å) [CsF₆ octahedron, angles 85 to 95°; 2 more F at 3.47 Å]", "Na": "8 F (4 at 2.39, 2 at 2.47 and 2 at 2.51 Å) [NaF₈ cube]", "Hg": "7 F (4 at 2.04 to 2.07 and 3 at 2.66 to 2.79 Å) [HgF₄ square, angles 84 to 98°]", "F1": "2 Hg at 2.06 and 2.70 Å and 1 Na at 2.39 Å", "F2": "2 Hg at 2.07 and 2.79 Å, 1 Na at 2.51 Å and 1 Cs at 3.07 Å", "F3": "2 Hg at 2.07 and 2.66 Å and 2 Na at 2.39 and 2.47 Å", "F4": "1 Hg at 2.04 Å and 2 Cs at 2.90 and 2.96 Å"}, "shortest_distances_of_other_pairs_Å": {"Na–Hg": 3.57, "Hg–Hg": 3.87, "Cs–Cs": 3.96, "Na–Na": 3.96}, "lowest_mixture_of_other_formulas": [{"formula": "CsHgF4", "space_group": "C2/c", "share_of_atoms": 0.5, "formation_energy_eV_per_atom": -1.927, "structure_is_from": "Alexandria"}, {"formula": "NaHgF4", "space_group": "I4/mcm", "share_of_atoms": 0.5, "formation_energy_eV_per_atom": -1.907, "structure_is_by_analogy": true}], "energy_above_that_mixture_meV_per_atom": 36}, "structure": {"cell": {"a": 3.959, "b": 5.479, "c": 9.863, "alpha": 93.96, "beta": 88.46, "gamma": 96.65}, "sites": [["Cs", "1a", 0, 0, 0], ["Na", "1b", 0, 0, 0.5], ["Hg", "2i", 0.5073, 0.5187, 0.3049], ["F", "2i", 0.0663, 0.284, 0.3248], ["F", "2i", 0.0628, 0.2371, 0.7263], ["F", "2i", 0.4484, 0.7414, 0.4797], ["F", "2i", 0.4391, 0.6487, 0.8843]], "relaxed_in": "r²SCAN", "before_relaxation": {"source": "a calculated one from the Alexandria database", "space_group": "P-1", "cell": {"a": 4.605, "b": 5.636, "c": 9.124, "alpha": 95.03, "beta": 90.21, "gamma": 95.88}, "sites": [["Cs", "1a", 0, 0, 0], ["Na", "1b", 0, 0, 0.5], ["Hg", "2i", 0.4837, 0.5035, 0.298], ["F", "2i", 0.1104, 0.2642, 0.3141], ["F", "2i", 0.1512, 0.2492, 0.7229], ["F", "2i", 0.3835, 0.7308, 0.4834], ["F", "2i", 0.4395, 0.6901, 0.9001]]}}, "notes_on_the_results": {"notes": ["DFT reaches this structure both by itself and after a learned potential has taken the relaxation's first steps. No distortion of lower symmetry was looked for, except any that an order of spins or orbitals brings, so the crystal may be unstable against one.", "Through its 8 F, Na shares edges with 2 Na and 8 Hg. Through its 7 F, Hg shares edges with 4 Na and 3 Hg. That count leaves out Cs.", "The band gap is indirect, from the zone-boundary point k = (0.5, 0, 0) to a point near k = (0.19, −0.19, 0.31). The least direct gap lies at a point near k = (0.36, −0.39, 0.24). Here k is in the reciprocal axes of the conventional cell.", "At its size, the gap in r²SCAN is typically 20 to 40% too narrow, by our tests, and can be under half the real one."]}, "run_times": {"relaxation_and_ground_state": ["The learned potential PET-MAD, first guess at the structure, which DFT may not use (12 atoms): 9 s on 4 vCPUs (AMD EPYC).", "r²SCAN single point, 5 runs (12 atoms): from 14 s (60 k-points, light settings) to 25 s (60 k-points, spin-polarised, light settings) on 4 vCPUs (Intel Xeon), summing to 93 s.", "r²SCAN single point, 25 runs (spin-polarised): from 7 s (24 atoms, 32 k-points, light settings) to 40 s (12 atoms, 192 k-points) on 16 vCPUs (Intel Xeon), summing to 6.8 min.", "r²SCAN relaxation, 5 runs (spin-polarised): from 10 s (12 atoms, 48 k-points, 2 steps) to 41 s (24 atoms, 60 k-points, 2 steps) on 16 vCPUs (Intel Xeon), summing to 2.0 min.", "r²SCAN single point with band energies, 3 runs (12 atoms, spin-polarised): from 15 s (60 k-points, bands at 15 k-points) to 61 s (192 k-points, bands at 314 k-points) on 16 vCPUs (Intel Xeon), summing to 2.2 min.", "r²SCAN+SOC single point with band energies (12 atoms, 60 k-points, bands at 15 k-points): 52 s on 16 vCPUs (Intel Xeon).", "Together these used 3.3 vCPU-hours."]}}